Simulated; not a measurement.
{"formula": "MgHfZnIn", "space_group": "Pmmm", "property": "relaxed structure and formation energy", "method": {"name": "r²SCAN", "program": "dft", "known_error": "On alloys and other crystals with few anions or none in our tests, it missed measured formation enthalpies by 0.05 eV per atom and volumes by 1.5% on average. Its competing phases and elements may have used any of our builds. Put on one zero, their energies agreed within 0.13 meV per atom in nine of ten, but about one magnetic run in fifty ended in another state."}, "notes": ["A learned potential took the relaxation's first steps, and DFT finished it. No distortion of lower symmetry was looked for, except any that an order of spins or orbitals brings, so the crystal may be unstable against one.", "The values with spin–orbit coupling rest on a further run, with no atom moved. All the others leave it out.", "The hull is built from a list of measured and predicted phases of these elements, in the same method. Most of those were relaxed by a learned potential and then loosely by DFT, which in a few left the potential's cell as it was.", "In our tests the cohesive energies of 22 transition metals missed by 0.4 eV per atom on average, and a compound carries its elements' errors in proportion.", "The states at the Fermi level are averaged over about 0.1 eV.", "Our list of phases has no other structure of this formula, so none was compared."], "values": {"formation_energy_eV_per_atom": -0.201, "energy_above_hull_meV_per_atom": 30, "cohesive_energy_eV_per_atom": 3.19, "band_gap_eV": 0.0, "states_at_fermi_level_per_eV_per_atom": 0.32, "unenhanced_sommerfeld_coefficient_mJ_per_K2_per_mol_of_atoms": 0.74, "density_g_per_cm3": 8.29, "volume_Å3_per_atom": 19.18, "magnetic_order": "none", "formation_energy_with_spin_orbit_eV_per_atom": -0.202, "band_gap_with_spin_orbit_eV": 0.0, "states_at_fermi_level_with_spin_orbit_per_eV_per_atom": 0.32, "dimensions_of_bonding": 3, "is_polar": false, "nearest_neighbours_Å": {"Hf–Zn": 2.98, "Mg–In": 2.98}, "neighbours": {"Mg": "4 In at 2.98 Å, 4 Zn at 2.99 Å and 4 Hf at 3.05 Å [cuboctahedron]", "Hf": "4 Zn at 2.98 Å, 4 In at 2.99 Å and 4 Mg at 3.05 Å [cuboctahedron]", "Zn": "4 Hf at 2.98 Å, 4 Mg at 2.99 Å and 4 In at 3.05 Å [cuboctahedron]", "In": "4 Mg at 2.98 Å, 4 Hf at 2.99 Å and 4 Zn at 3.05 Å [cuboctahedron]"}, "lowest_mixture_of_other_formulas": [{"formula": "HfZn2", "space_group": "Fd-3m", "share_of_atoms": 0.375, "formation_energy_eV_per_atom": -0.288, "structure_is_from": "the Materials Project"}, {"formula": "MgHf2In3", "space_group": "Cmmm", "share_of_atoms": 0.375, "formation_energy_eV_per_atom": -0.254, "structure_is_by_analogy": true}, {"formula": "Mg3In", "space_group": "Pm-3m", "share_of_atoms": 0.25, "formation_energy_eV_per_atom": -0.111, "structure_is_from": "the Materials Project"}], "energy_above_that_mixture_meV_per_atom": 30}, "structure": {"cell": {"a": 4.134, "b": 4.313, "c": 4.303}, "sites": [["Mg", "1a", 0, 0, 0], ["Hf", "1g", 0, 0.5, 0.5], ["Zn", "1f", 0.5, 0.5, 0], ["In", "1d", 0.5, 0, 0.5]], "relaxed_in": "r²SCAN", "before_relaxation": {"source": "a calculated one from the Alexandria database", "space_group": "Pmmm", "cell": {"a": 4.166, "b": 4.335, "c": 4.341}, "sites": [["Mg", "1a", 0, 0, 0], ["Hf", "1g", 0, 0.5, 0.5], ["Zn", "1f", 0.5, 0.5, 0], ["In", "1d", 0.5, 0, 0.5]]}}, "notes_on_the_results": {"notes": ["The formation energy is relative to hcp Mg, hcp Hf, hcp Zn and tetragonal In.", "No lower state came from starting with parallel or opposed spins."]}, "run_times": {"relaxation_and_ground_state": ["The learned potential PET-MAD, first guess at the structure, which DFT may not use (4 atoms): 12 s on 4 vCPUs (AMD EPYC).", "r²SCAN single point, 10 runs: from 8 s (4 atoms, 108 k-points, spin-polarised) to 17 s (8 atoms, 192 k-points, spin-polarised, light settings) on 4 vCPUs (AMD EPYC), summing to 2.0 min.", "r²SCAN relaxation (4 atoms, 490 k-points, 6 steps): 17 s on 4 vCPUs (AMD EPYC).", "r²SCAN relaxation (4 atoms, 2,662 k-points, 5 steps): 15 s on 16 vCPUs (AMD EPYC).", "r²SCAN single point with band energies (4 atoms, 588 k-points, bands at 452 k-points): 16 s on 4 vCPUs (AMD EPYC).", "r²SCAN single point with density of states (4 atoms, 2,000 k-points): 27 s on 4 vCPUs (AMD EPYC).", "r²SCAN+SOC single point with density of states (4 atoms, 2,000 k-points): 23 s on 16 vCPUs (AMD EPYC).", "Together these used 23 vCPU-minutes."]}}